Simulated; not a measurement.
{"formula": "Ni2MnTe3", "space_group": "C2/m", "property": "band gap", "method": {"name": "HSE06, without phonons or spin–orbit coupling", "program": "dft", "known_error": "In our tests HSE06 left no gap in two magnets that are measured to have one of about 1 eV or more."}, "notes": ["The calculation keeps the crystal's symmetry, so it could miss a gap that needs orbitals or charges to order, or atoms to pair.", "The remaining notes are on the crystal's structure and ground state.", "r²SCAN can give a metal moments that are too large, or that the real one lacks, and can choose the wrong order."], "caution": "The crystal's structure or ground state is in some doubt; see the notes after the results.", "structure": {"cell": {"a": 19.72, "b": 3.915, "c": 6.997, "beta": 97.87}, "sites": [["Ni", "4i", 0.047, 0, 0.1587], ["Ni", "4i", 0.2842, 0, 0.5909], ["Mn", "4i", 0.3497, 0, 0.9555], ["Te", "4i", 0.0794, 0, 0.8298], ["Te", "4i", 0.2537, 0, 0.2298], ["Te", "4i", 0.4122, 0, 0.635]], "relaxed_in": "r²SCAN", "starting_structure": "a calculated one from the Alexandria database"}, "values": {"band_gap_eV": 0.0}, "ground_state": {"method": "r²SCAN", "program": "dft", "energy_above_hull_meV_per_atom": 64, "band_gap_eV": 0.0, "band_gap_with_spin_orbit_eV": 0.0, "magnetic_order": "ferrimagnetic"}, "notes_on_the_results": {"notes": ["Neither spin has a gap at the Fermi level in HSE06.", "The remaining notes are on the crystal's structure and ground state.", "Another structure of this formula, one from OQMD in space group P2_1/m, lies 16 meV per atom below the crystal."]}, "run_times": {"this_property": ["HSE06 single point with band energies, 2 runs (12 atoms, 64 k-points, bands at 8 k-points, spin-polarised): 3.8 to 5.3 min each on 16 vCPUs (Intel Xeon).", "PBEsol+U single point, 2 runs (12 atoms, 15 k-points, spin-polarised): 10 to 24 s each on 4 vCPUs (Intel Xeon).", "PBEsol+U search for the lowest filling of the orbitals (12 atoms, 15 k-points, spin-polarised, light settings): 18 s on 4 vCPUs (Intel Xeon).", "Together these used 2.5 vCPU-hours."]}}